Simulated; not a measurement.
{"formula": "Fe2(SeO4)3", "space_group": "P2_1/c", "property": "dielectric response", "method": {"name": "r²SCAN+U (U = 2.5 eV on Fe) finite displacements for the vibrations and the Born charges, by forces and Berry phases, and HSE06 perturbation theory for the electronic permittivity, at 0 K, in its magnetic order", "program": "dft", "known_error": "In our tests of this method on magnetic insulators in which HSE06 gave a value, most of them with a U, the electronic permittivity was typically 5% from the measured one (12 crystals, whose mean errors reached 10%), and the static one typically 7% (15, many measured at room temperature, whose mean errors reached 21%)."}, "notes": ["Perturbation theory here doesn't take r²SCAN with spin, so the electronic permittivity is HSE06's, on the same structure.", "The indices and the reflectance, at normal incidence, hold well below the gap and above the vibrations, and the polarisability is by Clausius and Mossotti's relation. A single permittivity is a mean over directions, and the single index and the reflectance follow from the mean electronic permittivity. The principal indices are listed lowest first, and the birefringence is their spread.", "Tensors have x along a and y in the plane of a and b, and a Born tensor is that of the atom at its site's listed position, with a row for each direction of the field. An element's sites are numbered in the structure's order.", "The listed frequencies are harmonic, at Γ and transverse, with each degenerate set given once. Stability away from Γ wasn't calculated.", "The remaining notes are on the crystal's structure and ground state.", "In our tests on oxides, the gap in r²SCAN with a U missed measured ones by 0.5 eV on average, and was about as often too wide as too narrow.", "r²SCAN+U can choose the wrong magnetic order, or give one to a crystal that really has none."], "values": {"static_permittivity": 10.3, "electronic_permittivity": 3.44, "ionic_permittivity": 6.85, "refractive_index": 1.85, "principal_refractive_indices": [1.837, 1.859, 1.868], "birefringence": 0.031, "reflectance_below_the_gap": 0.09, "electronic_polarisability_Å3_per_formula_unit": 24.7, "static_permittivity_tensor": [[10.5, 0, 0.33], [0, 11.0, 0], [0.33, 0, 9.38]], "electronic_permittivity_tensor": [[3.45, 0, 0.02], [0, 3.49, 0], [0.02, 0, 3.38]], "born_charges_e": [{"site": "Fe1", "mean": 4.48, "tensor": [[4.48, -0.27, 0.68], [-0.09, 4.54, 0.4], [-0.51, 0.36, 4.42]]}, {"site": "Fe2", "mean": 4.35, "tensor": [[4.31, 0.17, 0.69], [-0.7, 4.52, -0.1], [-0.68, -0.56, 4.22]]}, {"site": "Se1", "mean": 4.25, "tensor": [[4.14, -0.04, -0.68], [-0.67, 4.08, 0.38], [0.71, -1.07, 4.53]]}, {"site": "Se2", "mean": 4.28, "tensor": [[4.22, 0.65, -0.63], [0.41, 4.34, 0], [1.07, -0.9, 4.28]]}, {"site": "Se3", "mean": 4.22, "tensor": [[4.49, -0.79, -0.57], [0.73, 4.69, 0.23], [0.39, 0.09, 3.48]]}, {"site": "O1", "mean": -1.74, "tensor": [[-1.14, -0.61, -0.03], [-0.8, -2.9, -0.04], [-0.17, -0.35, -1.18]]}, {"site": "O2", "mean": -1.83, "tensor": [[-3.01, -0.9, -0.14], [-0.95, -1.38, -0.1], [-0.34, -0.07, -1.09]]}, {"site": "O3", "mean": -1.89, "tensor": [[-1.24, 0.28, 0.67], [0.21, -1.47, -0.86], [0.76, -1.09, -2.95]]}, {"site": "O4", "mean": -1.78, "tensor": [[-1.25, 0.16, 0.82], [0.07, -1.14, -0.43], [0.49, -0.37, -2.94]]}, {"site": "O5", "mean": -1.77, "tensor": [[-2.94, 0.77, 0.31], [0.83, -1.28, -0.06], [0.31, 0, -1.09]]}, {"site": "O6", "mean": -1.77, "tensor": [[-1.48, 0.11, -0.74], [0.13, -1.08, 0.45], [-0.88, 0.38, -2.74]]}, {"site": "O7", "mean": -1.76, "tensor": [[-1.85, -0.86, -0.46], [-1.04, -2.24, -0.66], [-0.5, -0.57, -1.17]]}, {"site": "O8", "mean": -1.83, "tensor": [[-1.28, 0.88, 0.17], [0.79, -3.16, -0.24], [0.09, -0.29, -1.03]]}, {"site": "O9", "mean": -1.84, "tensor": [[-2.29, -1.05, -0.77], [-0.95, -1.92, -0.65], [-0.69, -0.59, -1.3]]}, {"site": "O10", "mean": -1.82, "tensor": [[-1.42, 0.37, -0.62], [0.43, -1.39, 0.79], [-0.91, 1.03, -2.67]]}, {"site": "O11", "mean": -1.69, "tensor": [[-1.97, 0.71, 0.65], [0.88, -1.71, -0.49], [0.47, -0.33, -1.38]]}, {"site": "O12", "mean": -1.88, "tensor": [[-1.77, -1.11, 0.67], [-0.97, -2.5, 1.0], [0.39, 0.63, -1.39]]}], "infrared_active_frequencies_cm-1": [66, 66, 70, 85, 86, 89, 92, 101, 107, 110, 117, 124, 126, 134, 137, 139, 149, 154, 169, 170, 172, 177, 182, 185, 186, 193, 194, 197, 205, 207, 209, 213, 216, 227, 227, 234, 240, 250, 253, 257, 264, 274, 277, 279, 281, 308, 308, 324, 325, 330, 336, 346, 357, 360, 360, 361, 368, 375, 384, 395, 396, 410, 414, 419, 421, 428, 429, 434, 452, 454, 459, 465, 472, 479, 490, 823, 825, 827, 830, 832, 834, 840, 841, 842, 846, 847, 850, 860, 862, 887, 888, 891, 895, 900, 903, 950, 955, 980, 988], "permittivity_that_each_adds": [0.01, 0.03, 0.01, 0.02, 0.0, 0.02, 0.02, 0.02, 0.08, 0.04, 0.01, 0.06, 0.03, 0.01, 0.01, 0.0, 0.05, 0.26, 0.0, 0.02, 0.02, 0.04, 0.04, 0.18, 0.17, 0.02, 0.1, 0.0, 0.19, 0.16, 0.77, 0.06, 0.05, 0.78, 0.0, 0.47, 0.25, 0.08, 0.0, 0.35, 0.1, 0.1, 0.19, 0.17, 0.15, 0.02, 0.02, 0.1, 0.03, 0.0, 0.01, 0.04, 0.0, 0.02, 0.03, 0.0, 0.01, 0.05, 0.01, 0.03, 0.07, 0.01, 0.0, 0.02, 0.07, 0.1, 0.01, 0.05, 0.02, 0.05, 0.01, 0.01, 0.0, 0.0, 0.03, 0.09, 0.06, 0.07, 0.03, 0.11, 0.04, 0.13, 0.1, 0.01, 0.03, 0.06, 0.07, 0.02, 0.03, 0.03, 0.0, 0.01, 0.0, 0.0, 0.02, 0.01, 0.0, 0.0, 0.0], "other_optical_frequencies_cm-1": [56, 69, 77, 87, 91, 99, 100, 100, 104, 110, 111, 115, 120, 123, 126, 128, 135, 137, 143, 147, 148, 154, 160, 161, 169, 170, 175, 183, 186, 192, 197, 201, 204, 209, 223, 228, 237, 242, 248, 249, 254, 257, 266, 270, 273, 280, 282, 285, 325, 329, 334, 334, 347, 350, 352, 353, 365, 370, 378, 379, 386, 387, 393, 395, 411, 411, 428, 431, 432, 438, 441, 449, 452, 453, 458, 474, 489, 506, 823, 823, 825, 825, 830, 835, 840, 842, 845, 850, 852, 857, 860, 867, 868, 880, 893, 897, 897, 900, 905, 943, 969, 974], "highest_polar_longitudinal_frequency_cm-1": 991}, "structure": {"cell": {"a": 8.577, "b": 8.939, "c": 14.604, "beta": 124.66}, "sites": [["Fe", "4e", 0.1308, 0.0322, 0.3828], ["Fe", "4e", 0.3675, 0.0322, 0.1155], ["Se", "4e", 0.0323, 0.6186, 0.6434], ["Se", "4e", 0.2554, 0.1242, 0.6522], ["Se", "4e", 0.4561, 0.7471, 0.9933], ["O", "4e", 0.0367, 0.7143, 0.1907], ["O", "4e", 0.1143, 0.0795, 0.6897], ["O", "4e", 0.1178, 0.0034, 0.2443], ["O", "4e", 0.1467, 0.0962, 0.5183], ["O", "4e", 0.1644, 0.6113, 0.5946], ["O", "4e", 0.1901, 0.0762, 0.9536], ["O", "4e", 0.2499, 0.6701, 0.9459], ["O", "4e", 0.2969, 0.1957, 0.1769], ["O", "4e", 0.3771, 0.1227, 0.4352], ["O", "4e", 0.45, 0.023, 0.7211], ["O", "4e", 0.4574, 0.6878, 0.3882], ["O", "4e", 0.4947, 0.6217, 0.5827]], "relaxed_in": "r²SCAN+U (U = 2.5 eV on Fe)", "starting_structure": "a calculated one from the Materials Project"}, "ground_state": {"method": "r²SCAN+U", "program": "dft", "energy_above_hull_meV_per_atom": 0, "magnetic_order": "ferrimagnetic"}, "notes_on_the_results": {"notes": ["Of the 6.85 that the ions add to the mean permittivity, 0.78 comes from the vibration at 227 cm⁻¹ (kinetic energy 57% O, 30% Fe and 13% Se) and 0.77 from that at 209 cm⁻¹ (56% O, 24% Fe and 20% Se). The lowest vibration that adds 0.1 or more is at 154 cm⁻¹ (72% O, 17% Se and 12% Fe), and adds 0.26. The polar vibrations' mean frequency, weighted by what each adds and taken over inverse squares, is 227 cm⁻¹. That leaves out those under 92 cm⁻¹, which together add only 0.09.", "The lowest optical vibration's kinetic energy is 59% O, 26% Se and 15% Fe, and the highest one's 84% O and 16% Se.", "The structure's symmetry forbids piezoelectricity.", "For comparison, the crystal was relaxed again and calculated wholly in PBEsol, with a U of 3.5 eV on Fe. Its volume there is 0.6% larger. Its gap on the k-mesh is then 2.09 eV. That gives a mean electronic permittivity of 4.35 and a static one of 12.6, with the lowest vibration at 52 cm⁻¹. That relaxation, and any run in PBEsol with phonons or Berry phases, count in this record's times, but not in its values.", "The remaining notes are on the crystal's structure and ground state.", "Its opposed Fe moments are equal, as in an antiferromagnet, and it counts as ferrimagnetic only because no symmetry relates their sites."]}, "run_times": {"this_property": ["r²SCAN+U finite-difference Γ-point phonons with their ground state (68 atoms, 24 k-points, spin-polarised): 2.6 h on 16 vCPUs (Intel Xeon).", "r²SCAN+U single point with Berry-phase polarisation, 103 runs (68 atoms, 48 k-points, spin-polarised): 94 s to 9.0 min each on 16 vCPUs, summing to 6.9 h.", "HSE06 single point (68 atoms, 4 k-points, spin-polarised): 2.0 min on 16 vCPUs (Intel Xeon).", "HSE06 DFPT permittivity and Born charges with their ground state (68 atoms, 4 k-points, further k-points of its own for the field's response, spin-polarised): 31 min on 32 vCPUs (Intel Xeon).", "PBEsol+U single point, 2 runs (68 atoms, spin-polarised): 1.9 min (12 k-points) and 2.2 min (48 k-points) on 4 vCPUs (Intel Xeon).", "PBEsol+U relaxation (68 atoms, 12 k-points, spin-polarised, 6 steps): 60 s on 16 vCPUs (AMD EPYC).", "PBEsol+U single point with band energies, 2 runs (68 atoms, 48 k-points, spin-polarised): 82 s (bands at 45 k-points) and 2.2 min (bands at 51 k-points) on 16 vCPUs (AMD EPYC).", "PBEsol+U single point with band energies (68 atoms, 48 k-points, bands at 50 k-points, spin-polarised): 6 s on one H100 GPU.", "PBEsol+U DFPT Γ-point phonons, permittivity and Born charges with their ground state (68 atoms, 24 k-points, further k-points of its own for the field's response, spin-polarised): 29 min on 32 vCPUs (Intel Xeon).", "Together these used 186 vCPU-hours and 6 s of an H100."]}}